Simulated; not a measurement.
{"molecule": "Ru(CO)4(NMe3)", "what": "The cross section and rate for the ionisation of tetracarbonyl(trimethylamine)ruthenium by electrons, with its polarisability, in the gas", "formula": "C7H9NO4Ru", "ligands": {"CO": "carbonyl", "NMe3": "trimethylamine"}, "about": "Each species is calculated as one molecule in vacuum, in its lowest form found. Molecules are chosen to fill series, and some have never been made.", "series": ["The ions of M(CO)4(NMe3), in the gas", "The ions of Ru(CO)4L (L neutral), in the gas"], "method": {"structure": "The lowest form found of the neutral, a singlet, from starts that the learned potential OrbMol-v2 proposed. It was relaxed in ωB97X-D3(BJ), in PySCF.", "cross_section": "The binary-encounter-Bethe (BEB) model of Kim and Rudd (Phys. Rev. A 50, 3954), a formula with no fitted constant, on the binding and kinetic energies of Hartree–Fock orbitals from PySCF 2.15.1. Those are in def2-TZVP. The level with the largest share (98%) of the orbital that ωB97X-D3(BJ)'s ion lacks is moved to ωB97M-V's vertical ionisation energy, as is any that lies above that, and the others keep Hartree–Fock's energies, which are often too deep. The rates depend strongly on those levels, so they're rougher than the peak. It's the total over all the ions that a collision gives, but leaves out excitation followed by autoionisation. Orbitals of like energies are listed together. Atoms beyond Ne have that basis uncontracted, and SBKJC core potentials, after Huo and Kim (Chem. Phys. Lett. 319, 576). Ionisation from those cores is left out.", "on_G₀W₀'s_levels": "The same sum, on ωB97X-D3(BJ)'s orbitals in that basis, with their binding energies from PySCF's G₀W₀ (density-fitted, by analytic continuation), and with no level moved. Each estimates a band of the photoelectron spectrum, without spin–orbit coupling, though beyond about 20 eV a real band often breaks up into satellites. Levels that DFT puts deeper than 40 eV only keep DFT's energies, and are marked so. A level's make-up is Löwdin's, in the free atoms' orbitals.", "dipole_and_polarisability": "ωB97M-V without its VV10 term, in PySCF, with all electrons in x2c-TZVPPall and diffuse functions. The polarisability is the electronic part alone, from the dipole in small static fields."}, "checks_against_measurements": ["On 1 measured peak cross section of a transition metal's compound, BEB on Hartree–Fock's levels is off by 0.30 Å² (2.0%), but that is too few to judge. BEB on G₀W₀'s levels is off by 9.7%.", "The rates, and the cross sections away from the peak, aren't checked.", "On 23 measured first photoelectron bands of transition metals' compounds (mostly closed shells), G₀W₀ is off by a mean of 0.25 eV (2.6%) and at most 0.7 eV, which passes the limit of 5% that was set beforehand. Their deeper levels aren't checked.", "On 16 measured polarisabilities (of hydrides, halides, three metallocenes and OsO4), ωB97M-V is off by a mean of 0.31 Å³ (3.6%), which passes the limit of 6% that was set beforehand, as do its trends. It had no case like this one, so this counts as unchecked."], "vertical_ionisation_energy_eV": {"ωB97M-V": 7.54, "PBE0-D3(BJ)": 7.64, "r²SCAN-D4": 7.71, "B2GP-PLYP-D3(BJ)": 7.88}, "Hartree–Fock_orbitals_[binding_eV,kinetic_eV,electrons]": [[8.4, 51.6, 4, "moved to the ionisation energy"], [11.1, 63.2, 4], [12.3, 42.6, 2], [14.7, 35.9, 4], [15.1, 30.0, 2], [15.9, 30.6, 4], [16.7, 52.3, 10], [16.9, 53.7, 2], [17.4, 50.5, 10], [17.9, 46.4, 2], [18.4, 32.3, 4], [19.2, 32.9, 2], [21.5, 69.0, 6], [22.0, 62.2, 2], [23.3, 38.7, 2], [26.9, 36.7, 4], [34.8, 46.3, 2], [40.5, 77.2, 8], [60.2, 59.6, 6], [87.6, 37.2, 2], [308.3, 436.1, 14], [425.3, 602.0, 2], [561.5, 794.4, 8]], "BEB_cross_section_Å²": {"8 eV": 0.166, "10 eV": 0.928, "12 eV": 1.73, "15 eV": 3.17, "20 eV": 7.16, "30 eV": 15.2, "50 eV": 22.7, "70 eV": 25.0, "100 eV": 25.3, "200 eV": 21.2, "500 eV": 13.0, "1000 eV": 8.0}, "its_peak": {"eV": 86, "Å²": 25.4}, "BEB_rate_coefficient_for_Maxwellian_electrons_m³_per_s": {"kT = 2 eV": {"value": 1e-15, "with_the_methods'_highest_and_lowest_ionisation_energies": [8.3e-16, 1e-15]}, "kT = 3 eV": {"value": 5.7e-15, "with_the_methods'_highest_and_lowest_ionisation_energies": [5e-15, 5.7e-15]}, "kT = 5 eV": {"value": 3.1e-14, "with_the_methods'_highest_and_lowest_ionisation_energies": [2.9e-14, 3.1e-14]}, "kT = 10 eV": {"value": 1.6e-13, "with_the_methods'_highest_and_lowest_ionisation_energies": [1.5e-13, 1.6e-13]}}, "on_G₀W₀'s_levels": {"G₀W₀_levels_[binding_eV,kinetic_eV,electrons,make-up]": [[7.6, 54.1, 4, "46% Ru 4d, 20% C 2p"], [9.3, 63.0, 4, "76% Ru 4d"], [11.2, 44.2, 2, "52% N 2p, 21% H 1s"], [13.8, 36.5, 4, "50% C 2p, 30% H 1s"], [14.2, 31.0, 2, "57% C 2p, 40% H 1s"], [14.7, 38.3, 4, "47% C 2p, 24% H 1s"], [14.7, 48.8, 4, "32% C 2p, 30% O 2p"], [15.1, 53.5, 10, "54% O 2p, 27% C 2p"], [15.2, 50.5, 4, "52% O 2p, 31% C 2p"], [15.6, 51.2, 6, "50% O 2p, 33% C 2p"], [17.0, 33.3, 4, "47% C 2p, 21% H 1s"], [17.4, 33.8, 2, "41% C 2p, 20% N 2p"], [18.3, 68.1, 6, "48% O 2p, 22% C 2s"], [18.7, 57.7, 2, "31% O 2p, 27% C 2s"], [20.9, 39.6, 2, "35% H 1s, 24% C 2s"], [23.8, 37.8, 4, "47% C 2s, 30% H 1s"], [29.8, 47.2, 2, "44% N 2s, 25% C 2s"], [34.1, 78.3, 8, "58% O 2s"], [53.4, 60.0, 6, "97% Ru 4p", "DFT's"], [76.8, 37.5, 2, "93% Ru 4s", "DFT's"], [282.0, 435.4, 14, "99% C 1s", "DFT's"], [394.3, 601.5, 2, "100% N 1s", "DFT's"], [524.8, 793.7, 8, "100% O 1s", "DFT's"]], "BEB_cross_section_Å²": {"8 eV": 0.134, "10 eV": 0.989, "12 eV": 2.12, "15 eV": 3.97, "20 eV": 9.78, "30 eV": 19.0, "50 eV": 27.2, "70 eV": 29.5, "100 eV": 29.4, "200 eV": 24.3, "500 eV": 14.7, "1000 eV": 9.06}, "its_peak": {"eV": 82, "Å²": 29.8}, "BEB_rate_coefficient_for_Maxwellian_electrons_m³_per_s": {"kT = 2 eV": 1.2e-15, "kT = 3 eV": 7.1e-15, "kT = 5 eV": 3.9e-14, "kT = 10 eV": 2e-13}, "agreement": "Its first level, at 7.59 eV, is within 1% of ωB97M-V's vertical ionisation energy without its spin–orbit shift. Its peak is 17% above that on Hartree–Fock's levels, and its rate at kT = 3 eV is 24% above theirs."}, "in_ωB97M-V": {"dipole_moment_D": 5.1, "mean_polarisability_Å³": 21.4}, "atoms_in_ωB97X-D3(BJ)_Å": "Ru 0.000 0.000 0.000; C -0.662 1.620 -0.838; O -1.034 2.589 -1.329; C 1.690 0.789 0.228; O 2.721 1.266 0.367; C -0.169 -0.230 1.919; O -0.249 -0.354 3.057; C 0.788 -1.407 -1.079; O 1.275 -2.230 -1.714; C -2.372 -1.002 -1.707; N -2.015 -0.943 -0.273; C -3.055 -0.164 0.433; C -2.022 -2.321 0.264; H -1.625 -1.591 -2.252; H -2.391 0.011 -2.127; H -3.366 -1.468 -1.835; H -3.083 0.859 0.039; H -4.045 -0.635 0.295; H -2.822 -0.119 1.504; H -3.018 -2.780 0.127; H -1.270 -2.926 -0.256; H -1.776 -2.303 1.333", "run_times": ["ωB97X-D3(BJ) relaxations of a neutral species, with its vibrations, and its single points in four functionals and with spin–orbit coupling, and its ions at that structure, its Hartree–Fock orbitals and its dipole in small fields, in PySCF (22 atoms): 2,726 s on 16 vCPUs (Intel Xeon).", "ωB97X-D3(BJ) single points of a neutral and its cation, with the neutral's Hartree–Fock orbitals and G0W0 levels, in PySCF (22 atoms): 468 s on 16 vCPUs (AMD EPYC)."]}